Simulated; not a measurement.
{"material": "ZrSi₂ on AlGaN₂(0001)", "family": "contacts to nitride semiconductors", "design": {"semiconductor": "AlGaN2", "face": "(0001)", "contact": "ZrSi2"}, "name": "ZrSi₂ on AlGaN₂(0001)", "semiconductor": "AlGaN2", "semiconductor_face": "(0001)", "contact": "ZrSi2", "contact_structure": "C49", "contact_space_group": "Cmcm", "spin": "none, so any magnetic order is left out", "terminating_element": null, "segregated_element": null, "method": "Periodic cells of alternating semiconductor and contact, each with two interfaces and its own orientation of the contact, which takes the strain. The learned potential PET-MAD chose each cell's endings and arrangement. Our DFT code then relaxed all but the semiconductor's middle in r²SCAN (PAW, 480 eV). A barrier joins r²SCAN's Fermi level to the bulk's HSE06 band edges through the electrostatic potential in that middle, with spin–orbit coupling in the valence edge. It is the named face's, and the interface energy is the mean of that face's and the opposite one's. The interface energy is against the bulk semiconductor and the strained contact, whose strain energy is the learned potential's, at the chemical potentials given, which are in the middle of any range that is left free, and against the pure element for any added atoms. That with no reservoir has each cell at the potentials that favour it least, of those that the two crystals allow with the difference between the two mixed elements held as given. A relaxation has settled once its forces are under 0.12 eV/Å and the next step promises under 0.03 eV, or once they are under 0.35 eV/Å and two steps have gained under 0.03 eV.", "check_against_measurements": {"summary": "This method failed its comparison with measurements on such contacts. Against published electron barriers of 13 contacts on GaN and AlN, it was 1.16 eV off (root mean square), though studies of n-type and p-type layers differ by more than that among themselves. Within one study, the difference between two contacts was 1.00 eV off, which is worse than the 0.42 eV of predicting none. AlGaN₂, BN, most compounds and interface energies are unchecked. That comparison came before the search was made to favour stoichiometric faces, and a rerun of most of its cases was still worse than predicting none. The calculated gaps of GaN and AlN are 3.15 and 5.61 eV, against a measured 3.43 (Liu et al., MRS Proceedings) and 6.02 (Physical Review B 82, 075208, 2010). So these values are this method's, and aren't known to be a real contact's.", "properties": {}}, "notes": ["with one cell, the barrier is that of the arrangement found, and another search could give a different one", "across this face the ordered alloy is a stack of pure planes, and each face is tried with only three of its four endings, so which parent compound's layer the contact meets, and a surplus of up to a plane, needn't be a preference", "on this polar face the barrier is rough, as the potential's slope in the semiconductor's middle is followed in a straight line to the face", "every interface is clean and at 0 K; the search lets the outer 3 to 4 Å of each crystal mix, which for a reactive metal can take up most or all of the contact, as that may be only 11 Å thick", "the search is short and can miss the lowest arrangement, and the barriers have no image lowering or band bending", "the k-mesh is shifted to leave out the zone's centre, so states at a band's very edge aren't sampled; a negative barrier means that the Fermi level lies in the band, and its size is rough", "VASP supplied the band edges' small steps from the k-mesh to the true extrema, and the spin–orbit shift", "the two mixed elements' chemical potentials differ as the energies of formation of AlN and GaN do, or as nearly as the contact allows", "in choosing the cells, any more or less N than a stoichiometric face has was priced at whichever end of the semiconductor's range of chemical potentials favours it least", "AlGaN₂ is an ordered crystal, which stands for the alloy with equal parts", "the search could add or remove outer atoms, so the element that meets the contact needn't be the one that usually ends this face"], "electron_barrier_eV": 0.95, "hole_barrier_eV": 3.24, "hse06_band_gap_eV": 4.18, "interface_energy_J_per_m2": 0.95, "interface_energy_with_no_reservoir_J_per_m2": 2.25, "values_are": "means over the cells", "cells_without_a_result": 0, "barrier_standard_error_eV": 0.27, "barrier_standard_error_is": "from the 0.27 eV by which such a contact's cells usually scatter", "chemical_potentials_against_the_elements_eV": {"Al": -2.6, "Ga": -0.65, "N": -0.65, "Zr": -0.99, "Si": -0.5}, "cells": [{"contact_face": "(010)", "contact_strains_percent": [4.8, 0.8], "area_angstrom2": 42.8, "formula": "Al20Ga20N43Si30Zr20", "electron_barrier_eV": 0.95, "hole_barrier_eV": 3.24, "interface_energy_J_per_m2": 0.95, "rough_electron_barrier_at_the_opposite_face_eV": 1.3, "k_mesh": [6, 4, 1], "largest_force_eV_per_angstrom": 0.112, "relaxation_settled": true, "thickest_mixed_layer_angstrom": 0.3, "contact_atoms": 50, "contact_atoms_over_3.6_angstrom_from_the_semiconductors": 35, "structure_from_the_learned_potential": {"lattice_angstrom": [[0.0, 5.448, 0.0], [-7.864, -2.724, 0.0], [1.96, -1.44, 41.946]], "species": ["Zr", "Zr", "Zr", "Si", "Si", "Si", "Si", "Si", "Si", "Zr", "Zr", "Zr", "N", "N", "N", "N", "N", "Zr", "Ga", "Ga", "Ga", "Ga", "N", "N", "N", "N", "N", "Al", "Al", "Al", "Al", "Al", "N", "N", "N", "N", "N", "Ga", "Ga", "Ga", "Ga", "Ga", "N", "N", "N", "N", "N", "Al", "Al", "Al", "Al", "Al", "N", "N", "N", "N", "N", "Ga", "Ga", "Ga", "Ga", "Ga", "N", "N", "N", "N", "N", "Al", "Al", "Al", "Al", "Al", "N", "N", "N", "N", "N", "Ga", "Ga", "Ga", "Ga", "Ga", "Al", "Al", "N", "N", "N", "N", "N", "Al", "Al", "Al", "Zr", "N", "N", "N", "Ga", "Si", "Zr", "Zr", "Zr", "Si", "Si", "Si", "Si", "Si", "Zr", "Zr", "Zr", "Si", "Si", "Si", "Si", "Si", "Si", "Zr", "Zr", "Zr", "Si", "Si", "Si", "Si", "Si", "Si", "Zr", "Zr", "Zr", "Si", "Si", "Si", "Si", "Si", "Si"], "cartesian_positions_angstrom": [[-5.517, 2.635, -15.61], [-0.273, 2.674, -15.605], [-2.889, -0.058, -15.602], [-2.902, 2.669, -14.844], [-5.514, -0.091, -14.839], [-0.268, -0.052, -14.824], [-4.216, 1.299, -13.354], [-6.816, -1.429, -13.339], [-1.58, 4.015, -13.35], [-1.594, 1.324, -12.539], [-4.194, -1.46, -12.516], [-6.827, 1.261, -12.504], [-3.262, -0.023, -10.714], [-7.748, 2.692, -10.709], [-1.572, 2.399, -10.609], [-6.306, 0.136, -10.543], [-4.706, 2.863, -10.546], [-1.576, 4.407, -10.124], [-7.758, -0.962, -9.901], [-3.253, 1.768, -9.9], [-4.802, -0.816, -9.78], [-6.206, 1.907, -9.776], [-1.573, 4.523, -7.969], [-7.847, -0.922, -7.937], [-3.163, 1.803, -7.937], [-4.726, -0.886, -7.869], [-6.281, 1.838, -7.866], [-1.573, 2.702, -7.34], [-0.01, -0.001, -7.31], [-3.136, -0.001, -7.31], [-6.303, 0.009, -7.285], [-4.706, 2.735, -7.284], [-6.298, 0.003, -5.423], [-3.14, 0.001, -5.44], [-4.713, 2.728, -5.422], [-0.008, 0.001, -5.439], [-1.574, 2.72, -5.46], [-7.87, -0.909, -4.749], [-4.717, -0.901, -4.747], [-6.294, 1.822, -4.747], [-1.574, 4.534, -4.754], [-3.14, 1.816, -4.749], [-7.864, -0.908, -2.798], [-4.718, -0.908, -2.798], [-6.291, 1.816, -2.798], [-1.573, 4.54, -2.798], [-3.145, 1.816, -2.798], [-6.291, 0.0, -2.226], [-3.145, 0.0, -2.226], [-4.718, 2.724, -2.226], [0.0, 0.0, -2.226], [-1.573, 2.724, -2.226], [-6.291, 0.0, -0.334], [-3.145, 0.0, -0.334], [-4.718, 2.724, -0.334], [0.0, 0.0, -0.334], [-1.573, 2.724, -0.334], [-7.864, -0.908, 0.334], [-4.718, -0.908, 0.334], [-6.291, 1.816, 0.334], [-1.573, 4.54, 0.334], [-3.145, 1.816, 0.334], [-7.864, -0.908, 2.3], [-4.718, -0.908, 2.3], [-6.291, 1.816, 2.3], [-1.573, 4.54, 2.3], [-3.145, 1.816, 2.3], [-6.291, 0.0, 2.872], [-3.145, 0.0, 2.872], [-4.718, 2.724, 2.872], [0.0, 0.0, 2.872], [-1.573, 2.724, 2.872], [-6.297, -0.005, 4.791], [-3.147, 0.003, 4.833], [-4.739, 2.717, 4.774], [0.006, 0.008, 4.768], [-1.557, 2.728, 4.778], [-7.862, -0.922, 5.446], [-4.742, -0.93, 5.394], [-6.313, 1.81, 5.428], [-1.533, 4.539, 5.397], [-3.147, 1.865, 5.376], [-3.128, 0.056, 7.592], [-6.309, -0.02, 7.977], [-3.15, 1.876, 7.373], [0.004, 1.8, 7.428], [-4.702, -0.959, 7.471], [-6.344, 1.793, 7.396], [-1.545, 4.567, 7.412], [-1.538, 2.756, 7.959], [-4.791, 2.621, 7.984], [0.009, 0.012, 8.114], [-3.444, 4.05, 10.091], [-4.858, 2.546, 9.914], [-1.606, 2.879, 9.828], [-7.88, -2.483, 10.006], [-5.711, 0.713, 10.312], [-1.332, 1.269, 10.472], [-6.237, -1.879, 11.503], [-0.878, 4.055, 11.698], [-3.58, 1.273, 11.981], [-3.548, -1.442, 12.641], [-6.321, 0.915, 12.756], [-0.765, 1.473, 12.841], [-4.956, 2.606, 13.993], [-2.174, -0.131, 14.072], [-4.831, -0.133, 14.82], [-2.294, 2.592, 14.823], [-7.477, 2.566, 14.81], [-0.924, 3.912, 16.889], [-6.194, -1.494, 16.886], [-3.555, 1.215, 16.922], [-3.561, 3.949, 16.935], [-0.926, 1.228, 16.906], [-6.183, 1.207, 16.908], [-2.24, -0.145, 19.034], [-7.488, -0.146, 19.048], [-4.872, 2.582, 19.037], [-2.248, 2.579, 19.798], [-7.488, 2.579, 19.798], [-4.866, -0.143, 19.799], [-0.936, 3.943, 21.326], [-6.178, -1.505, 21.327], [-3.557, 1.217, 21.327], [-0.936, 1.219, 22.101], [-6.178, 1.221, 22.101], [-3.557, 3.94, 22.1], [-7.485, -0.146, 24.211], [-4.865, 2.577, 24.216], [-2.242, -0.149, 24.208], [-2.24, 2.584, 24.225], [-7.486, 2.585, 24.224], [-4.863, -0.147, 24.218]]}, "structure_relaxed_in_r2scan": {"lattice_angstrom": [[0.0, 5.448, 0.0], [-7.864, -2.724, 0.0], [1.916, -2.063, 42.078]], "species": ["Zr", "Zr", "Zr", "Si", "Si", "Si", "Si", "Si", "Si", "Zr", "Zr", "Zr", "N", "N", "N", "N", "N", "Zr", "Ga", "Ga", "Ga", "Ga", "N", "N", "N", "N", "N", "Al", "Al", "Al", "Al", "Al", "N", "N", "N", "N", "N", "Ga", "Ga", "Ga", "Ga", "Ga", "N", "N", "N", "N", "N", "Al", "Al", "Al", "Al", "Al", "N", "N", "N", "N", "N", "Ga", "Ga", "Ga", "Ga", "Ga", "N", "N", "N", "N", "N", "Al", "Al", "Al", "Al", "Al", "N", "N", "N", "N", "N", "Ga", "Ga", "Ga", "Ga", "Ga", "Al", "Al", "N", "N", "N", "N", "N", "Al", "Al", "Al", "Zr", "N", "N", "N", "Ga", "Si", "Zr", "Zr", "Zr", "Si", "Si", "Si", "Si", "Si", "Zr", "Zr", "Zr", "Si", "Si", "Si", "Si", "Si", "Si", "Zr", "Zr", "Zr", "Si", "Si", "Si", "Si", "Si", "Si", "Zr", "Zr", "Zr", "Si", "Si", "Si", "Si", "Si", "Si"], "cartesian_positions_angstrom": [[-5.329, 3.035, -15.629], [-0.076, 3.076, -15.633], [-2.694, 0.328, -15.638], [-2.7, 3.093, -14.842], [-5.314, 0.293, -14.842], [-0.08, 0.32, -14.811], [-4.001, 1.653, -13.375], [-6.654, -1.014, -13.352], [-1.398, 4.438, -13.306], [-1.415, 1.806, -12.68], [-4.043, -1.107, -12.563], [-6.583, 1.698, -12.437], [-3.323, -0.055, -10.58], [-7.646, 2.735, -10.587], [-1.563, 2.391, -10.567], [-6.306, 0.169, -10.49], [-4.751, 2.821, -10.582], [-1.538, 4.447, -10.291], [-7.746, -0.931, -9.878], [-3.266, 1.764, -9.947], [-4.847, -0.878, -9.776], [-6.187, 1.878, -9.676], [-1.567, 4.526, -7.997], [-7.847, -0.924, -7.898], [-3.17, 1.8, -7.938], [-4.738, -0.908, -7.838], [-6.276, 1.827, -7.776], [-1.58, 2.716, -7.384], [-0.027, -0.009, -7.317], [-3.129, -0.012, -7.356], [-6.303, -0.009, -7.266], [-4.693, 2.726, -7.268], [-6.297, -0.006, -5.388], [-3.138, -0.005, -5.443], [-4.707, 2.721, -5.39], [-0.014, -0.005, -5.419], [-1.575, 2.72, -5.464], [-7.878, -0.912, -4.761], [-4.709, -0.905, -4.756], [-6.296, 1.819, -4.758], [-1.579, 4.526, -4.767], [-3.132, 1.806, -4.764], [-7.864, -0.908, -2.798], [-4.718, -0.908, -2.798], [-6.291, 1.816, -2.798], [-1.573, 4.54, -2.798], [-3.145, 1.816, -2.798], [-6.291, 0.0, -2.226], [-3.145, 0.0, -2.226], [-4.718, 2.724, -2.226], [0.0, 0.0, -2.226], [-1.573, 2.724, -2.226], [-6.291, 0.0, -0.334], [-3.145, 0.0, -0.334], [-4.718, 2.724, -0.334], [0.0, 0.0, -0.334], [-1.573, 2.724, -0.334], [-7.864, -0.908, 0.334], [-4.718, -0.908, 0.334], [-6.291, 1.816, 0.334], [-1.573, 4.54, 0.334], [-3.145, 1.816, 0.334], [-7.864, -0.908, 2.3], [-4.718, -0.908, 2.3], [-6.291, 1.816, 2.3], [-1.573, 4.54, 2.3], [-3.145, 1.816, 2.3], [-6.291, 0.0, 2.872], [-3.145, 0.0, 2.872], [-4.718, 2.724, 2.872], [0.0, 0.0, 2.872], [-1.573, 2.724, 2.872], [-6.296, -0.002, 4.761], [-3.139, 0.007, 4.78], [-4.726, 2.719, 4.764], [-0.006, 0.008, 4.755], [-1.562, 2.732, 4.78], [-7.853, -0.919, 5.447], [-4.721, -0.909, 5.407], [-6.315, 1.814, 5.415], [-1.559, 4.552, 5.445], [-3.144, 1.834, 5.42], [-3.153, 0.064, 7.909], [-6.283, -0.005, 7.977], [-3.147, 1.868, 7.398], [0.027, 1.789, 7.416], [-4.718, -0.929, 7.375], [-6.344, 1.796, 7.36], [-1.558, 4.562, 7.428], [-1.508, 2.733, 7.959], [-4.805, 2.682, 7.933], [0.021, -0.008, 8.114], [-3.3, 3.799, 10.161], [-4.931, 2.602, 9.826], [-1.476, 2.721, 9.847], [-7.842, -2.597, 10.012], [-5.457, 0.666, 10.287], [-1.256, 1.141, 10.565], [-6.127, -1.987, 11.485], [-0.695, 3.946, 11.702], [-3.382, 0.926, 12.148], [-3.386, -1.737, 12.727], [-6.176, 0.764, 12.778], [-0.588, 1.287, 12.944], [-4.799, 2.351, 14.069], [-2.015, -0.376, 14.124], [-4.658, -0.38, 14.89], [-2.153, 2.354, 14.918], [-7.329, 2.36, 14.907], [-0.764, 3.683, 16.979], [-6.05, -1.708, 16.971], [-3.412, 0.988, 17.012], [-3.408, 3.719, 17.023], [-0.762, 1.001, 16.99], [-6.029, 0.977, 16.983], [-2.094, -0.371, 19.133], [-7.333, -0.369, 19.134], [-4.716, 2.352, 19.132], [-2.093, 2.352, 19.894], [-7.336, 2.355, 19.888], [-4.712, -0.371, 19.897], [-0.784, 3.716, 21.417], [-6.025, -1.735, 21.419], [-3.403, 0.99, 21.416], [-0.783, 0.993, 22.206], [-6.026, 0.989, 22.207], [-3.404, 3.713, 22.215], [-7.333, -0.378, 24.317], [-4.715, 2.343, 24.329], [-2.092, -0.372, 24.324], [-2.094, 2.35, 24.339], [-7.331, 2.364, 24.336], [-4.716, -0.369, 24.336]]}}], "notes_on_the_results": {"notes": ["the search could add or remove atoms at the chemical potentials given, as if from a reservoir, and the interface energy includes what that gained; had the two crystals been their only source, with pure elements left over or the alloy's proportions shifted, the same cells would give 2.25 J/m², or less if those elements reacted in turn"]}, "run_times": ["structure search with the learned potential PET-MAD (133 atoms): 589 s on 16 vCPUs (AMD EPYC).", "r²SCAN relaxation in our DFT code (133 atoms): 424 s on 16 vCPUs (AMD EPYC).", "r²SCAN single point in our DFT code (133 atoms): 459 s on 16 vCPUs (AMD EPYC)."]}